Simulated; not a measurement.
{"material": "amorphous SiO₂/largely crystalline HfO₂ with an oxide layer of 75% Y and 25% Nb", "family": "dipole layers between amorphous silica and largely crystalline hafnia", "design": {"dopant": "Nb", "codopant": "Y", "share": 75}, "added_cations_1e14_per_cm2": {"Nb": 1.81, "Y": 5.44}, "method": "Learned potentials made this structure. NEP89 quenched the two films, and PET-MAD relaxed them, and then, with every mass set to 25 u, melted the middle of the stack at 5000 K, held it at 3200 K for 4.5 ps, cooled it to 1400 K in 9 ps and then to 100 K, and relaxed it. r²SCAN at 500 eV (PAW, Γ point, dipole correction) then relaxed it for up to 12 steps, towards 0.12 eV/Å. Atoms tagged 0 stayed where the potentials put them, and those tagged 2 moved as one body. The undoped stacks' and crystalline oxides' values were calculated beforehand in the DFT code, with the same PAW files. A threshold shift is the vacuum step of a blank, which is the same stack with a layer of HfO₂, less this stack's.", "check_against_measurements": "This method missed its check: for six elements, differences between mean shifts were 0.32 V off, where 0.25 was allowed and predicting no change gives 0.44. That supports a large change's direction, and not its size. The other quantities are unchecked. No measured shift was compared for Nb. Measured with Y alone, in other stacks: −0.14 V for 0.1 nm of its oxide, and −0.22 V for 0.7 nm (Zheng et al., IEEE Transactions on Electron Devices, 2022).", "limits": "There is no silicon channel, gate metal or fixed charge, and the layer was put at the interface by hand. The potentials have no explicit long-range electrostatics. PET-MAD's energies favour large dipoles more than r²SCAN's do, so it probably exaggerates differences between layers. The slab's free faces can set its gap. The melt's height is fixed by an assumed volume for each oxide, which the added thickness mostly repeats.", "note": "This is one small glass. Its step scatters from glass to glass by 0.6 to 1.2 V, depending on the layer, so only the mean of many is a prediction. A state's shares are as the DFT code divides it among the atoms, and another division would give other shares.", "zero_of_the_shifts": "The blank only adds HfO₂ to HfO₂, which should shift nothing, yet its vacuum step lies 0.26 ± 0.05 V from that of the stack with no layer, for an unknown cause. So the zero of these shifts is unsure by about that much, and those from the blank were mostly more negative than the measured ones.", "threshold_shift_of_all_cells_V": {"mean": -0.374, "standard_error": 0.071, "cells": 128, "mean_from_the_stack_with_no_layer": -0.109}, "r2SCAN": {"vacuum_step_hafnia_less_silica_eV": -2.314, "slab_gap_eV": 3.825, "highest_filled_state_shares": {"Si": 0.03, "O": 0.94, "Hf": 0.0, "Y": 0.02, "Nb": 0.0}, "lowest_empty_state_shares": {"Si": 0.0, "O": 0.34, "Hf": 0.08, "Y": 0.03, "Nb": 0.54}, "threshold_shift_V": 0.382, "largest_force_left_eV_per_angstrom": 0.103, "dopants": {"Nb": {"effective_coordination_number": 4.34, "oxygen_bond_angstrom": 1.899, "share_of_its_oxygens_on_Si": 0.3, "share_of_its_oxygens_on_Hf": 0.4}, "Y": {"effective_coordination_number": 5.0, "oxygen_bond_angstrom": 2.245, "share_of_its_oxygens_on_Si": 0.23, "share_of_its_oxygens_on_Hf": 0.65}}, "Si_O_Si_bridges": 44, "oxygens_on_one_Si": 8, "O_O_bonds": 0}, "structure_from_the_learned_potentials": {"cell_angstrom": [10.5, 10.5, 29.0], "elements": "Si O O O O Si Si O O O Si O Si O O Si Si O Si Si O O O O O O O Si O O Si O O O O O O O Si O Si Si O O Si O Si O O O O Si O O O O Si O O O Si O O Si O O Si O O Si Si Si O Hf Hf O O O O O O O O Hf O Hf O O O O O Hf O Hf O Hf O O O O O Hf Hf O O Hf Hf O O O O O Hf Hf O O O O Hf Hf O O O O Hf Hf O O O O Hf Hf O O Hf Hf O Hf Hf O O O Hf O Y O O O O Y O Y O O O Nb O O O Y O O Y Nb Y O", "tags": "0000010110110111001010101011001011000011011001010110110111100001101001002212221211111122212121211221211122121112221111221221121112222221122122111111111111111111111111", "positions_angstrom": [[2.89, 8.423, 5.731], [7.888, 6.806, 6.08], [8.286, 2.009, 7.058], [9.665, 8.575, 5.583], [4.387, 8.602, 5.156], [8.141, 1.35, 13.341], [6.776, 9.222, 8.613], [4.078, 3.148, 9.84], [0.528, 4.587, 12.944], [8.072, 8.752, 7.749], [0.46, 0.312, 12.915], [0.02, 5.409, 10.398], [1.938, 3.24, 6.798], [7.41, 10.495, 9.4], [8.137, 5.535, 12.827], [8.998, 5.635, 9.924], [1.843, 8.073, 8.272], [3.144, 2.26, 6.319], [7.974, 7.061, 12.297], [1.388, 6.0, 6.273], [6.333, 2.063, 10.428], [4.971, 0.527, 5.566], [2.449, 9.32, 12.138], [1.742, 9.541, 5.374], [8.094, 4.425, 10.539], [8.966, 5.626, 8.268], [8.507, 7.014, 10.73], [7.441, 4.281, 12.033], [0.643, 9.047, 7.731], [0.4, 2.81, 6.494], [0.016, 1.429, 10.178], [2.182, 4.626, 6.036], [4.047, 7.425, 11.229], [7.753, 2.949, 13.054], [7.006, 9.18, 5.321], [5.868, 2.868, 6.01], [1.496, 6.551, 7.805], [10.315, 5.756, 5.976], [2.506, 7.942, 11.345], [6.085, 8.314, 9.764], [8.16, 8.385, 6.155], [7.62, 1.099, 10.545], [7.702, 0.465, 12.04], [10.125, 0.452, 6.104], [8.85, 5.644, 6.644], [1.39, 2.269, 10.466], [0.329, 9.528, 6.194], [1.982, 8.191, 9.833], [4.987, 1.571, 8.07], [8.997, 1.967, 10.467], [1.536, 6.848, 12.073], [9.874, 1.693, 7.075], [0.16, 0.218, 11.283], [5.011, 9.811, 11.788], [2.157, 7.042, 5.296], [6.447, 7.681, 12.315], [5.392, 8.33, 11.242], [2.359, 4.625, 10.922], [8.615, 7.94, 13.498], [5.635, 9.435, 7.486], [4.702, 1.822, 6.477], [6.578, 3.609, 8.372], [3.113, 8.473, 7.348], [1.075, 5.324, 11.641], [9.809, 1.472, 13.494], [1.97, 3.516, 8.383], [2.47, 3.381, 9.906], [10.328, 1.296, 8.56], [8.047, 4.34, 6.18], [5.48, 2.658, 9.195], [7.188, 3.207, 6.902], [5.518, 9.542, 5.873], [3.516, 2.186, 22.016], [0.015, 0.716, 23.409], [3.205, 4.329, 16.305], [7.011, 2.186, 22.021], [5.26, 4.673, 23.786], [5.266, 7.114, 23.837], [5.315, 8.74, 20.118], [5.267, 9.923, 23.782], [7.043, 8.85, 18.253], [6.613, 4.986, 15.104], [8.794, 9.122, 20.079], [5.502, 7.59, 18.21], [5.11, 0.758, 19.722], [10.487, 5.05, 19.724], [0.012, 4.714, 21.829], [0.01, 7.437, 22.024], [0.02, 9.965, 21.825], [1.897, 0.744, 19.869], [1.768, 9.92, 23.78], [3.485, 9.314, 16.312], [3.513, 4.714, 21.831], [3.459, 4.82, 19.684], [0.013, 2.188, 22.023], [6.993, 4.969, 19.731], [3.379, 0.396, 17.59], [3.513, 7.435, 22.026], [8.761, 4.673, 23.785], [10.467, 6.385, 18.041], [7.018, 7.433, 22.018], [0.206, 10.092, 19.756], [8.893, 7.756, 18.268], [1.779, 6.088, 19.895], [1.767, 1.862, 23.832], [3.516, 0.716, 23.407], [3.51, 10.068, 19.646], [8.759, 7.118, 23.844], [1.872, 1.07, 13.206], [3.609, 8.453, 18.284], [8.666, 3.534, 20.133], [3.519, 9.96, 21.826], [7.014, 5.967, 23.413], [8.762, 3.303, 22.311], [5.329, 3.62, 20.156], [1.893, 8.113, 16.235], [7.501, 0.569, 14.591], [8.799, 8.271, 16.243], [7.012, 0.718, 23.412], [8.763, 8.553, 22.309], [10.12, 1.086, 18.552], [1.761, 4.67, 23.785], [8.767, 9.926, 23.777], [8.678, 6.205, 19.83], [8.775, 2.547, 18.246], [1.763, 8.551, 22.309], [9.474, 5.511, 15.424], [5.257, 6.061, 19.507], [3.463, 3.369, 18.307], [5.261, 1.866, 23.839], [5.262, 3.305, 22.311], [5.266, 8.551, 22.31], [1.757, 7.112, 23.838], [7.014, 9.963, 21.828], [0.009, 5.966, 23.414], [6.851, 10.167, 19.76], [10.427, 3.744, 18.254], [1.764, 3.304, 22.309], [3.51, 5.965, 23.416], [0.155, 8.852, 18.217], [8.761, 1.866, 23.838], [7.014, 4.711, 21.83], [1.724, 7.401, 18.319], [3.424, 4.957, 14.522], [1.579, 2.263, 18.313], [0.251, 9.534, 13.838], [1.806, 8.716, 20.131], [5.881, 4.488, 12.038], [4.758, 3.096, 16.071], [5.342, 2.282, 18.067], [4.436, 1.869, 12.837], [5.026, 3.747, 13.83], [7.262, 6.348, 17.634], [1.569, 3.205, 16.135], [4.076, 10.116, 14.592], [7.907, 4.934, 16.282], [8.706, 3.118, 16.232], [7.075, 3.847, 18.02], [3.15, 5.873, 17.731], [10.433, 7.726, 14.87], [5.271, 8.315, 16.265], [1.72, 3.6, 20.195], [7.189, 8.972, 14.939], [3.654, 0.252, 12.895], [10.471, 3.514, 14.67], [7.332, 1.149, 18.502]]}, "structure_after_r2SCAN": {"cell_angstrom": [10.5, 10.5, 29.0], "elements": "Si O O O O Si Si O O O Si O Si O O Si Si O Si Si O O O O O O O Si O O Si O O O O O O O Si O Si Si O O Si O Si O O O O Si O O O O Si O O O Si O O Si O O Si O O Si Si Si O Hf Hf O O O O O O O O Hf O Hf O O O O O Hf O Hf O Hf O O O O O Hf Hf O O Hf Hf O O O O O Hf Hf O O O O Hf Hf O O O O Hf Hf O O O O Hf Hf O O Hf Hf O Hf Hf O O O Hf O Y O O O O Y O Y O O O Nb O O O Y O O Y Nb Y O", "tags": "0000010110110111001010101011001011000011011001010110110111100001101001002212221211111122212121211221211122121112221111221221121112222221122122111111111111111111111111", "positions_angstrom": [[2.89, 8.423, 5.731], [7.888, 6.806, 6.08], [8.286, 2.009, 7.058], [9.665, 8.575, 5.583], [4.387, 8.602, 5.156], [8.149, 1.45, 13.287], [6.776, 9.222, 8.613], [4.077, 3.176, 9.814], [0.463, 4.69, 12.774], [8.072, 8.752, 7.749], [0.484, 0.396, 12.859], [0.131, 5.692, 10.291], [1.938, 3.24, 6.798], [7.416, 10.469, 9.418], [8.125, 5.653, 12.698], [9.082, 5.717, 9.869], [1.843, 8.073, 8.272], [3.144, 2.26, 6.319], [7.976, 7.16, 12.135], [1.388, 6.0, 6.273], [6.326, 2.052, 10.402], [4.971, 0.527, 5.566], [2.451, 9.413, 12.124], [1.742, 9.541, 5.374], [8.363, 4.412, 10.502], [8.966, 5.626, 8.268], [8.443, 7.074, 10.572], [7.539, 4.351, 11.894], [0.643, 9.047, 7.731], [0.4, 2.81, 6.494], [0.013, 1.464, 10.161], [2.182, 4.626, 6.036], [4.056, 7.488, 11.282], [7.77, 3.036, 12.936], [7.006, 9.18, 5.321], [5.868, 2.868, 6.01], [1.496, 6.551, 7.805], [10.315, 5.756, 5.976], [2.525, 8.029, 11.348], [6.066, 8.283, 9.724], [8.16, 8.385, 6.155], [7.609, 1.096, 10.532], [7.678, 0.498, 12.044], [10.125, 0.452, 6.104], [8.85, 5.644, 6.644], [1.357, 2.352, 10.48], [0.329, 9.528, 6.194], [2.018, 8.225, 9.83], [4.987, 1.571, 8.07], [8.986, 1.955, 10.46], [1.568, 6.944, 12.104], [9.874, 1.693, 7.075], [0.192, 0.241, 11.238], [4.996, 9.929, 11.585], [2.157, 7.042, 5.296], [6.467, 7.839, 12.288], [5.381, 8.409, 11.184], [2.393, 4.704, 10.877], [8.729, 8.077, 13.211], [5.635, 9.435, 7.486], [4.702, 1.822, 6.477], [6.578, 3.609, 8.372], [3.113, 8.473, 7.348], [1.116, 5.453, 11.554], [9.816, 1.557, 13.382], [1.97, 3.516, 8.383], [2.475, 3.42, 9.897], [10.328, 1.296, 8.56], [8.047, 4.34, 6.18], [5.478, 2.67, 9.183], [7.188, 3.207, 6.902], [5.518, 9.542, 5.873], [3.54, 2.273, 21.578], [0.039, 0.802, 22.971], [3.25, 4.462, 15.933], [7.035, 2.272, 21.582], [5.285, 4.76, 23.347], [5.29, 7.201, 23.398], [5.324, 8.819, 19.703], [5.291, 10.009, 23.344], [7.044, 8.886, 17.844], [6.527, 5.141, 14.75], [8.816, 9.198, 19.655], [5.478, 7.639, 17.825], [5.142, 0.835, 19.304], [10.532, 5.111, 19.277], [0.036, 4.8, 21.39], [0.034, 7.524, 21.585], [0.045, 10.051, 21.386], [1.906, 0.823, 19.448], [1.792, 10.006, 23.341], [3.523, 9.402, 15.92], [3.537, 4.801, 21.392], [3.518, 4.908, 19.268], [0.038, 2.275, 21.584], [7.012, 5.033, 19.299], [3.421, 0.517, 17.186], [3.538, 7.521, 21.588], [8.786, 4.76, 23.346], [10.529, 6.465, 17.634], [7.042, 7.52, 21.579], [0.22, 10.175, 19.315], [8.914, 7.813, 17.875], [1.828, 6.157, 19.462], [1.792, 1.948, 23.394], [3.54, 0.802, 22.969], [3.531, 10.182, 19.224], [8.784, 7.204, 23.405], [1.882, 1.175, 13.149], [3.625, 8.584, 17.878], [8.678, 3.587, 19.7], [3.544, 10.046, 21.387], [7.038, 6.054, 22.974], [8.786, 3.39, 21.873], [5.357, 3.684, 19.733], [1.959, 8.162, 15.856], [7.529, 0.688, 14.552], [8.779, 8.254, 15.898], [7.037, 0.804, 22.973], [8.787, 8.64, 21.87], [10.139, 1.168, 18.13], [1.785, 4.756, 23.346], [8.792, 10.013, 23.338], [8.717, 6.253, 19.407], [8.774, 2.602, 17.825], [1.787, 8.637, 21.87], [9.44, 5.573, 15.15], [5.286, 6.148, 19.179], [3.499, 3.466, 17.893], [5.286, 1.953, 23.4], [5.287, 3.392, 21.872], [5.291, 8.638, 21.871], [1.782, 7.198, 23.4], [7.038, 10.05, 21.389], [0.033, 6.052, 22.976], [6.87, 10.224, 19.323], [10.424, 3.816, 17.798], [1.788, 3.39, 21.87], [3.535, 6.052, 22.977], [0.174, 8.93, 17.788], [8.786, 1.953, 23.4], [7.039, 4.798, 21.391], [1.763, 7.505, 17.925], [3.363, 5.146, 14.161], [1.61, 2.342, 17.887], [0.277, 9.658, 13.82], [1.822, 8.798, 19.705], [5.994, 4.582, 11.693], [4.762, 3.225, 15.62], [5.333, 2.315, 17.602], [4.319, 2.076, 12.463], [4.937, 3.946, 13.409], [7.227, 6.373, 17.302], [1.636, 3.315, 15.792], [4.278, 10.367, 14.348], [7.83, 4.999, 15.913], [8.646, 3.169, 15.832], [7.052, 3.89, 17.601], [3.306, 6.014, 17.361], [10.488, 7.73, 14.578], [5.276, 8.371, 15.878], [1.733, 3.677, 19.757], [7.2, 9.058, 14.604], [3.672, 0.42, 12.688], [10.462, 3.576, 14.461], [7.346, 1.204, 18.08]]}, "run_times": ["melt and quench of 2 cells with the learned potential PET-MAD, 64 runs (166 atoms): 2,129 to 5,341 s each on 4 vCPUs (AMD EPYC, Intel Xeon).", "r²SCAN relaxation, 128 runs (166 atoms): 112 to 781 s each on 16 vCPUs (AMD EPYC, Intel Xeon).", "HSE06 single point, 4 runs (166 atoms): 390 to 720 s each on 16 vCPUs (AMD EPYC, Intel Xeon)."]}